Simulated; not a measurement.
{"formula": "CaZrV2O7", "space_group": "C2", "property": "magnetic ordering temperature, exchange couplings and magnons", "method": {"name": "r²SCAN+U (U = 1 eV on V) fit to collinear orders' energies, with a classical Monte Carlo", "program": "The DFT code and UppASD 6.0.2", "known_error": "On oxides and fluorides with a U it was mostly too low, and came within a quarter of the measured ordering temperature for 7 of 9 in our first test but only 1 of 11 in a second, where it gave 0.1 to 2 times the measured one, and it was far too high for a ferromagnetic iodide."}, "notes": ["These values belong to the calculated collinear order, which may well not be the real one, and another order would have others.", "The couplings are from the energies of collinear orders, with the relaxed crystal held. 21 runs were made, in cells of up to 22 atoms. The k-meshes have 60 to 144 points.", "The Curie–Weiss temperature is much rougher than an ordering temperature, and can have the wrong sign where couplings compete.", "A coupling's neighbours are the number of such pairs that an atom of its first site has, on average.", "With the same couplings, quantum spins S would have mean-field and Curie–Weiss temperatures (S + 1)/S times as large as these classical ones.", "With a U the couplings and magnons may still be too strong. Classical spins order too low, which can hide that in the temperature.", "The remaining notes are on the crystal's structure and ground state.", "r²SCAN+U can choose the wrong magnetic order, or give one to a crystal that really has none.", "A U can give moments to a compound with one d electron that really has none, as it does the metal SrVO₃, and VO₂, whose ions really pair."], "caution": "Some of these results are doubtful; see the notes after them.", "values": {"curie_temperature_K": 15, "mean_field_temperature_K": 268, "curie_weiss_temperature_K": 268, "model_keeps_the_order": true, "magnon_bandwidth_meV": 273, "spin_wave_stiffness_meV_Å2": 33, "exchange_stiffness_pJ_per_m": 0.18, "mean_spins_with_what_they_induce_μB": {"V": 1.0}, "chief_couplings": [{"pair": "V–V", "distance_Å": 3.36, "neighbours": 1, "J_meV": 0.9}, {"pair": "V–V", "distance_Å": 3.53, "neighbours": 1, "J_meV": 66.4}, {"pair": "V–V", "distance_Å": 4.67, "neighbours": 2, "J_meV": 0.22}, {"pair": "V–V", "distance_Å": 5.64, "neighbours": 2, "J_meV": 0.17}, {"pair": "V–V", "distance_Å": 6.62, "neighbours": 2, "J_meV": 0.26}, {"pair": "V–V", "distance_Å": 7.19, "neighbours": 2, "J_meV": 0.35}]}, "structure": {"cell": {"a": 6.618, "b": 9.144, "c": 5.087, "beta": 100.35}, "sites": [["Ca", "2a", 0, 0, 0], ["Zr", "2a", 0, 0.6185, 0], ["V", "4c", 0.2434, 0.3058, 0.4042], ["O", "2b", 0, 0.2854, 0.5], ["O", "4c", 0.0838, 0.7973, 0.2754], ["O", "4c", 0.2049, 0.4712, 0.2105], ["O", "4c", 0.247, 0.6443, 0.7958]], "relaxed_in": "r²SCAN+U (U = 1 eV on V)", "starting_structure": "a calculated one from the Open Quantum Materials Database"}, "ground_state": {"method": "r²SCAN+U", "program": "dft", "energy_above_hull_meV_per_atom": 92, "magnetic_order": "ferromagnetic", "kind_of_order_is_decided_in_this_method": false}, "notes_on_the_results": {"notes": ["They are fitted to E = −Σ J e·e over pairs of unit vectors, so a positive J favours parallel spins. There are 12 couplings, out to 7.2 Å, which take in those of longer bonds. Of the couplings, 6 are too small to tell from none, and taken as none. The fit has no separate term for one bond within that reach, at 6.39 Å, so its coupling is either missing or taken in by others. The fit misses the energies by 0.18 meV per spin, where those energies span 69 meV per spin.", "All of one atom's couplings add up to: V +69.2 meV.", "In the model this order is stable against every small turn, so no spiral, canting or other order lies lower.", "The magnons are from linear spin-wave theory without anisotropy. Their stiffness is the geometric mean of three principal values that run from 16 to 74 meV Å².", "The remaining notes are on the crystal's structure and ground state.", "The crystal's relaxation moved far from the starting structure.", "The magnetic order is undecided, since the lowest states are too close to rank with confidence.", "The gap depends on the order: in r²SCAN+U and on the same k-points, another state, with opposed spins and no net moment, has a gap that is 0.23 eV wider."]}, "run_times": {"this_property": ["r²SCAN+U single point, 20 runs (spin-polarised): from 12 s (22 atoms, 75 k-points) to 39 s (22 atoms, 60 k-points) on 16 vCPUs (AMD EPYC), summing to 7.9 min.", "r²SCAN+U single point (11 atoms, 144 k-points, spin-polarised): 21 s on 4 vCPUs (AMD EPYC).", "UppASD, classical Heisenberg Monte Carlo temperature scan with the model's ground state and spin waves (2 spins and 10 couplings per cell, supercells of some thousands of spins): 20 s on 16 vCPUs (AMD EPYC).", "Together these used 2.2 vCPU-hours."]}}